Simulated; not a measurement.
{"subject": "Diffusion of one V adatom on Cu(110)", "series": ["Adatoms on Cu(110), in which the adatom changes", "V adatoms on metals' fcc (110) faces, in which the substrate's metal changes"], "substrate": "The cell has Cu₈₄ and one adatom, in 10.07 × 10.68 Å at 90°, and is 23.1 Å high. It was cut from the fcc crystal (a = 3.561 Å in r²SCAN+rVV10), with close-packed rows along x, and its lowest 36 atoms are held. The clean slab was relaxed in each semilocal method, also from one random shake, which found nothing lower by over 0.02 eV. No other reconstruction was tried, whatever the real face does.", "method": {"r²SCAN+rVV10": "Plane-wave PAW in the DFT code, with a cutoff of 450 eV (the middle of a smooth one), 3 × 3 k-points centred on Γ, Gaussian smearing of 0.15 eV extrapolated to zero, and a dipole correction. Spin is collinear, with a free moment. Each site and saddle is converged to 0.03 eV/Å on DFT's own forces, and each saddle's DFT curvature along its path is negative or nearly zero, unless a doubt says otherwise. Forces had an SCF tolerance of 1e-6 eV an atom, which is looser than the default. Each energy had the default, and the program's search for lower electronic states.", "PBEsol": "Converged in the same way at its own lattice constant (+0.1%), with a cutoff of 420 eV. Its points began at r²SCAN+rVV10's, and it had no search of its own for other sites or paths.", "RPBE": "Converged in the same way at its own lattice constant (+3.2%), with a cutoff of 420 eV. Its points began at r²SCAN+rVV10's, and it had no search of its own for other sites or paths.", "search": "The learned potential PET-OMat-S v1.0.0, corrected to this case's 24 r²SCAN+rVV10 points, proposed the structures. From 7 unlike places it found 1 site and traced 2 paths between sites, and 2 exchanges with one surface atom, of which DFT followed the lowest if it came within about 0.6 eV of the hops. Every energy here is DFT's, but which sites a saddle joins, and the stability of each point in other directions, rest on that corrected potential.", "left_out": "The energies have no zero-point or thermal part, and no spin–orbit coupling. The cell is neutral, and the surface has no defects but those named."}, "known_errors": ["Against 87 measured barriers on flat faces, mostly of metals, r²SCAN+rVV10's median error is 26% (0.08 eV), more often too high than too low, which misses our mark of 20%. Between cases that share an adatom or a substrate and differ by over 0.1 eV, it has the right order in 169 of 186 pairs, with a mean error of 47% of the mean difference. The measurements have errors too, and those of different laboratories sometimes differ severalfold. On the 67 that all three have, the median errors are 25% in r²SCAN+rVV10, 26% in PBEsol and 19% in RPBE.", "Against 26 measured adsorption energies of metal atoms, nearly all on metals, r²SCAN+rVV10's median error is 26% (0.53 eV; always guessing the measured median gives 15%), and it binds too strongly in 21. That misses our mark of 10%.", "A harder search from other starts, begun on another potential, was made for 24 random cases of this sort. It changed none of 31 barriers by over 0.03 eV, and 2 more had a value in only one of the searches. Rearranged structures are only met by chance, and it met one over 0.1 eV below the usual search's lowest in 1 of those cases. In one its lowest site was 1.6 eV (20%) higher.", "In 15 random cases on flat metals, two more layers with a finer k-mesh and more vacuum changed barriers by a mean of 0.01 eV (2% of their mean size) and at most 0.03 eV, and adsorption energies by a mean of 0.04 eV (1% or less of their mean size) and at most 0.14 eV. In 1 case the larger cell gave no barrier. In one more the two cells' lowest sites were unlike structures, 2.8 eV apart.", "In 11 random cases on flat metals, a wider cell changed barriers by a mean of 0.01 eV (3% of their mean size) and at most 0.07 eV, and adsorption energies by a mean of 0.04 eV (1% of their mean size) and at most 0.11 eV. In one more the two cells' lowest sites were unlike structures, 1.1 eV apart."], "meanings": "An adsorption energy is from the clean slab and the free atom, and is negative where the atom binds. A barrier for hopping is the highest saddle on the lowest route that was found from the adatom's lowest site to a copy of it, less that site's energy. A structure counts as rearranged, and not as a site, if an atom of the slab has left its place, or if the adatom lies over 2 Å below where it would touch the slab from above (by covalent radii). In an exchange the adatom takes a surface atom's place, and that atom becomes the adatom. Its barrier also counts from the lowest site.", "doubts": ["Some of these results are doubtful; see the notes after them."], "energies_eV": {"barrier for hopping, in the easiest direction": {"r²SCAN+rVV10": 0.16, "PBEsol": 0.179, "RPBE": 0.158}, "barrier for hopping, in any other direction": {"r²SCAN+rVV10": 1.335, "PBEsol": 1.561, "RPBE": 1.314}, "barrier for exchange with a surface atom": {"r²SCAN+rVV10": 0.24, "PBEsol": 0.254, "RPBE": 0.207}, "adsorption energy": {"r²SCAN+rVV10": -3.486, "PBEsol": -3.989, "RPBE": -3.072}, "adsorption energy in the rearranged structure": {"r²SCAN+rVV10": -3.705}}, "agreement_between_methods": ["The barrier for hopping spans 0.021 eV among these 3 methods, or 13% of their mean size.", "The adsorption energy spans 0.917 eV among these 3 methods, or 26% of their mean size.", "Of the easiest hop and exchange, the easiest hop is lower in r²SCAN+rVV10, PBEsol and RPBE.", "They agree on the sign of each energy that more than one of them gives."], "rates_per_second": {"about": "At 25, 100, 250 and 400 °C, for crossing one copy of that saddle from the site that its barrier counts from, by transition-state theory with no tunnelling or recrossing. Every method takes r²SCAN+rVV10's prefactors, which treat the adatom alone, on a held slab, as a quantum harmonic oscillator. The prefactors haven't been checked against measurements, and an error of 0.1 eV in a barrier changes a rate 49-fold at 25 °C and 5.6-fold at 400 °C.", "hopping, in the easiest direction": {"prefactor": "2.3e12, 2.3e12, 2.3e12, 2.3e12 (from vibrations of 2.6, 4.7 and 5.4 THz at the site, and 5.2 and 5.6 THz across the saddle)", "note": "The barrier is under 3 kT from 400 °C in r²SCAN+rVV10 and RPBE. The motion is then no longer by separate hops, and the rate is only a scale.", "r²SCAN+rVV10": "4.5e9, 1.6e10, 6.6e10, 1.5e11", "PBEsol": "2.2e9, 8.8e9, 4.3e10, 1.1e11", "RPBE": "4.9e9, 1.7e10, 6.9e10, 1.5e11", "fastest_over_slowest": "2.3, 1.9, 1.6, 1.4"}, "hopping, in any other direction": {"prefactor": "4.8e12, 4.8e12, 4.7e12, 4.7e12 (from vibrations of 2.6, 4.7 and 5.4 THz at the site, and 2.9 and 5.1 THz across the saddle)", "r²SCAN+rVV10": "1.3e-10, 4.4e-6, 6.5e-1, 4.7e2", "PBEsol": "2.0e-14, 3.9e-9, 4.3e-3, 9.7e0", "RPBE": "2.9e-10, 8.5e-6, 1.0e0, 6.8e2", "fastest_over_slowest": "1.5e4, 2.2e3, 2.4e2, 71"}, "exchange with a surface atom": {"prefactor": "2.3e12, 2.3e12, 2.3e12, 2.3e12 (assumed to be that for hopping in the easiest direction, so these rates may be tenfold off or more)", "r²SCAN+rVV10": "2.0e8, 1.3e9, 1.1e10, 3.7e10", "PBEsol": "1.2e8, 8.5e8, 8.2e9, 2.9e10", "RPBE": "7.3e8, 3.7e9, 2.3e10, 6.5e10", "fastest_over_slowest": "6.2, 4.3, 2.8, 2.2"}}, "routes_in_r²SCAN+rVV10": {"barrier for hopping, in the easiest direction": "The route runs along the close-packed rows. On the corrected potential the route has 1 move, of 2.5 Å, and advances by (-2.5, 0.0) Å.", "barrier for hopping, in any other direction": "The route runs across the close-packed rows. On the corrected potential the route has 1 move, of 3.6 Å, and advances by (0.0, -3.6) Å.", "barrier for exchange with a surface atom": "On the corrected potential the Cu atom that is pushed out ends 4.6 Å from where the adatom was, across the close-packed rows."}, "sites_and_saddles_in_r²SCAN+rVV10": {"lowest site": {"place": "a hollow of the trough", "nearest_neighbours_A": "1 Cu at 2.51, 4 Cu at 2.58", "height_over_the_clean_slab's_outermost_atom_A": 1.31, "most_displaced_atom_of_the_slab": "Cu, by 0.06 Å", "adatom's_Bader_charge_e": 0.77, "adatom's_Hirshfeld_moment_muB": 3.04, "cell's_moment_muB": 3.23, "change_in_the_work_function_eV": -0.46, "atoms_around_the_adatom_A": "V 0.00 0.00 0.00; Cu 0.00 0.00 -2.51; Cu 1.25 1.84 -1.30; Cu 1.25 -1.84 -1.30; Cu -1.25 1.84 -1.30; Cu -1.25 -1.84 -1.30; Cu -2.51 0.00 -2.39; Cu 2.51 0.00 -2.39"}, "saddle of the hop in the easiest direction": {"energy_over_the_lowest_site_eV": 0.16, "place": "a long bridge, in the trough", "nearest_neighbours_A": "1 Cu at 2.38, 1 Cu at 2.42, 2 Cu at 2.66", "height_over_the_clean_slab's_outermost_atom_A": 1.27, "most_displaced_atom_of_the_slab": "Cu, by 0.26 Å", "adatom's_Bader_charge_e": 0.79, "adatom's_Hirshfeld_moment_muB": 3.03, "cell's_moment_muB": 3.25, "change_in_the_work_function_eV": -0.45, "adatom's_rough_share_of_the_motion_along_the_path": 0.87, "atoms_around_the_adatom_A": "V 0.00 0.00 0.00; Cu 0.00 2.00 -1.30; Cu 0.00 -2.04 -1.30; Cu 1.23 -0.04 -2.36; Cu -1.24 -0.04 -2.35; Cu 2.46 1.74 -1.21; Cu -2.46 1.74 -1.21; Cu 2.47 -1.83 -1.23; Cu -2.48 -1.83 -1.23; Cu 0.00 1.76 -3.72; Cu 0.00 -1.83 -3.72"}, "saddle of the hop in another direction": {"energy_over_the_lowest_site_eV": 1.335, "place": "a short bridge, on a row", "nearest_neighbours_A": "2 Cu at 2.44", "height_over_the_clean_slab's_outermost_atom_A": 2.01, "most_displaced_atom_of_the_slab": "Cu, by 0.07 Å", "adatom's_Bader_charge_e": 0.57, "adatom's_Hirshfeld_moment_muB": 3.61, "cell's_moment_muB": 3.99, "change_in_the_work_function_eV": -0.61, "adatom's_rough_share_of_the_motion_along_the_path": 0.96, "atoms_around_the_adatom_A": "V 0.00 0.00 0.00; Cu -1.31 0.00 -2.05; Cu 1.31 0.00 -2.05; Cu 0.00 -1.78 -3.13; Cu 0.00 1.78 -3.13; Cu 1.26 -3.55 -2.00; Cu -1.26 -3.55 -2.00; Cu -1.26 3.56 -2.00; Cu 1.26 3.56 -2.00; Cu -3.78 0.00 -2.00; Cu 3.78 0.00 -2.00"}, "saddle of the exchange": {"energy_over_the_lowest_site_eV": 0.24, "nearest_neighbours_A": "1 Cu at 2.40, 1 Cu at 2.46, 1 Cu at 2.57, 1 Cu at 2.60", "height_over_the_clean_slab's_outermost_atom_A": 1.11, "most_displaced_atom_of_the_slab": "Cu, by 0.77 Å", "adatom's_Bader_charge_e": 0.81, "adatom's_Hirshfeld_moment_muB": 2.93, "cell's_moment_muB": 3.16, "change_in_the_work_function_eV": -0.33, "adatom's_rough_share_of_the_motion_along_the_path": 0.22, "atoms_around_the_adatom_A": "V 0.00 0.00 0.00; Cu -0.07 -2.26 -0.83; Cu -0.06 2.18 -1.14; Cu 1.19 0.26 -2.26; Cu -1.30 0.26 -2.23; Cu 2.33 -1.53 -1.06; Cu -2.45 -1.54 -1.05; Cu 2.42 2.02 -1.08; Cu -2.54 2.02 -1.08; Cu -0.06 -1.56 -3.48; Cu -0.06 2.04 -3.57"}, "end of the exchange": {"nearest_neighbours_A": "1 Cu at 2.57, 1 Cu at 2.58, 2 Cu at 2.59, 1 Cu at 2.61, 1 Cu at 2.62, 1 Cu at 2.63, 1 Cu at 2.65", "height_over_the_clean_slab's_outermost_atom_A": 0.24, "most_displaced_atom_of_the_slab": "Cu, by 2.69 Å, with its neighbours 1 Cu at 2.36, 1 Cu at 2.37, 1 Cu at 2.40, 1 Cu at 2.54, 1 V at 2.59 Å", "place": "in the place of the atom that it pushed out", "adatom's_Bader_charge_e": 0.93, "adatom's_Hirshfeld_moment_muB": 2.7, "cell's_moment_muB": 3.05, "change_in_the_work_function_eV": -0.14, "atoms_around_the_adatom_A": "V 0.00 0.00 0.00; Cu 1.26 -1.75 -1.39; Cu 2.57 0.02 -0.25; Cu -1.64 -1.79 0.89; Cu 1.25 1.81 -1.38; Cu -2.60 0.12 -0.21; Cu -1.30 -1.76 -1.44; Cu -1.28 1.82 -1.39; Cu -0.02 0.04 -2.65; Cu -0.06 -3.47 -0.18; Cu -0.02 3.56 -0.24; Cu 2.50 0.03 -2.68; Cu -2.55 0.04 -2.68"}}, "clean_surface": {"work_function_eV": {"r²SCAN+rVV10": 4.44, "PBEsol": 4.48, "RPBE": 4.18}, "top_layer's_d_band_centre_from_the_Fermi_level_eV": {"r²SCAN+rVV10": {"Cu": -2.43}}}, "free_atom": {"moment_muB": {"r²SCAN+rVV10": 5.0, "PBEsol": 5.0, "RPBE": 5.0}, "has_fractional_occupations_in": ["PBEsol"], "note": "Each is that method's lowest state, while the real atom has 3 unpaired electrons (by ASE's table)."}, "notes_on_the_results": {"doubts": ["The search met a structure in which the atom has gone beneath the surface, or displaced or reacted with its atoms, and which is 0.22 eV lower in r²SCAN+rVV10. So any barriers are those of a metastable adatom. In r²SCAN+rVV10 that structure is the exchange's end."]}, "run_times": ["r²SCAN+rVV10 relaxation of a bulk metal in the DFT code (1 atoms): 8 s on 8 vCPUs (AMD EPYC).", "r²SCAN+rVV10 relaxation of a clean slab (84 atoms): 425 s on 16 vCPUs (AMD EPYC).", "search for sites and paths on the learned potential PET-OMat-S v1.0.0 (85 atoms): 185 s on 8 vCPUs (Intel Xeon).", "r²SCAN+rVV10 single points that steer the search in the DFT code, 4 runs (85 atoms): 25 to 32 s each on one H100.", "search for sites and paths on the learned potential PET-OMat-S v1.0.0, corrected to the DFT points so far, 3 runs (85 atoms): 84 to 167 s each on 8 vCPUs (Intel Xeon).", "r²SCAN+rVV10 points that settle a minimum, and its search for lower states, in the DFT code, 2 runs (85 atoms): 68 to 84 s each on one H100.", "r²SCAN+rVV10 points that settle a saddle, and its search for lower states, in the DFT code, 4 runs (85 atoms): 52 to 127 s each on one H100.", "r²SCAN+rVV10 single point of a clean slab, with the search for lower states, in the DFT code (84 atoms): 434 s on 16 vCPUs (AMD EPYC).", "r²SCAN+rVV10 states of a free atom in the DFT code (1 atoms): 68 s on 8 vCPUs (AMD EPYC).", "r²SCAN+rVV10 single points for the adatom's vibrations in the DFT code, 3 runs (85 atoms): 61 to 70 s each on one H100.", "PBEsol relaxation of a bulk metal in the DFT code (1 atoms): 7 s on 8 vCPUs (AMD EPYC).", "PBEsol relaxation of a clean slab, 2 runs (84 atoms): 30 to 245 s each on 16 vCPUs (AMD EPYC).", "PBEsol single point of a clean slab, with the search for lower states, in the DFT code (84 atoms): 241 s on 16 vCPUs (AMD EPYC).", "PBEsol states of a free atom in the DFT code (1 atoms): 22 s on 8 vCPUs (AMD EPYC).", "PBEsol points that settle a minimum, and its search for lower states, in the DFT code (85 atoms): 37 s on one H100.", "PBEsol points that settle a saddle, and its search for lower states, in the DFT code, 4 runs (85 atoms): 37 to 54 s each on one H100.", "RPBE relaxation of a bulk metal in the DFT code (1 atoms): 6 s on 8 vCPUs (AMD EPYC).", "RPBE relaxation of a clean slab, 2 runs (84 atoms): 29 to 254 s each on 16 vCPUs (AMD EPYC).", "RPBE single point of a clean slab, with the search for lower states, in the DFT code (84 atoms): 245 s on 16 vCPUs (AMD EPYC).", "RPBE states of a free atom in the DFT code (1 atoms): 31 s on 8 vCPUs (AMD EPYC).", "RPBE points that settle a minimum, and its search for lower states, in the DFT code (85 atoms): 71 s on one H100.", "RPBE points that settle a saddle, and its search for lower states, in the DFT code, 4 runs (85 atoms): 39 to 67 s each on one H100."]}